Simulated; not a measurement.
{"material": "amorphous Zr₈₃Lu₁₇ oxide", "family": "amorphous high-κ oxides", "design": {"base": "Zr", "second": "Lu", "second_percent": 17, "third": null, "third_percent": 0, "fourth": null, "fourth_percent": 0, "nitrogen": 0}, "nominal_atomic_percent": {"Lu": 5.83, "O": 65.69, "Zr": 28.47}, "method": "One cell of this glass, which learned potentials quenched from the melt and DFT then relaxed. One cell's values scatter about the glass's. Springs kept the hot anions from pairing. So fast a quench leaves more disorder than a real glass has, and the composition may really crystallise or unmix. VASP then calculated the cells in r²SCAN+rVV10 at one k-point, without spin. A cell counts as relaxed if no force is over 0.15 eV/Å. A learned potential proposes how the ions follow a strain or a field, and directions in which it slides are pinned. That can leave one cell's modulus a fifth too high. The moduli are Voigt's averages, an upper bound. Neighbours are counted within 1.32 times the cation's usual distance to its three nearest anions, and their means are over the cations. The mean bond length averages each kind of bond's median. The formation energy is from the elements' crystals and molecules, whose runs had their own cutoff and k-meshes, with no correction. The electrons' responses are plain r²SCAN's. The spectrum is of independent electrons on a finer mesh, with the empty bands raised by HSE06's shift. Tauc's line is fitted where α is 30,000 to 200,000 per cm, and no gap is given where it ends well below the cells' lowest transitions. The index is at 633 nm, from ε∞ in a finite field, with that spectrum's dispersion.", "check_against_measurements": {"summary": "Against measurements on dense films and bulk glasses of oxides and oxynitrides, this method's mean error, and its root-mean-square error in a change, were: density 1% low and 5% (45 cases); Young's modulus 18% low and 21% (29 cases); index 1% high and 3% (34 cases); dielectric constant κ 3% low and 37% (76 cases); Tauc gap 13% low and 23% (31 cases, and 1 with no value). Over amorphous materials of all sorts, they were 1% high and 2% for 50 bond lengths, and 1% high and 13% for 53 coordination numbers. No formation energy or thermal conductivity was compared.", "properties": {"density": {"bar": "met", "least_change_taken_as_resolved": "12%"}, "Young's modulus": {"bar": "missed, with an error in a change of 21% (23% among films), against a bar of 11% and 64% for predicting no change", "least_change_taken_as_resolved": "26%"}, "refractive index": {"bar": "missed, with an error in a change of 4.1% among films, against a bar of 3.5% and 19% for predicting no change", "least_change_taken_as_resolved": "7%"}, "dielectric constant κ": {"bar": "missed, with an error in a change of 37% (45% among films), against a bar of 15% and 90% for predicting no change", "least_change_taken_as_resolved": "57%"}, "Tauc gap": {"bar": "missed, with an error in a change of 23%, against a bar of 9% and 39% for predicting no change", "least_change_taken_as_resolved": "26%"}, "mean bond length": {"bar": "missed, with an error in a change of 2.7% among films, against a bar of 2% and 22% for predicting no change", "least_change_taken_as_resolved": "4%"}, "mean coordination number": {"bar": "missed, with an error in a change of 13% (15% among films), against a bar of 10% and 69% for predicting no change", "least_change_taken_as_resolved": "17%"}}}, "known_limit": "In the comparison with measurements, five of nine films with much La or Zr had a calculated κ of 1.6 to 1.8 times the measured one, though two of LaLuO₃ had a third too little. So a rise in κ that comes from adding either may not be real.", "atoms_in_the_cell": {"Lu": 6, "O": 67, "Zr": 29}, "density_g_per_cm3": 6.054, "youngs_modulus_gpa": 132.594, "mean_coordination": 6.314, "mean_bond_length_angstrom": 2.14, "formation_energy_ev_per_atom": -3.694, "static_dielectric_constant": 21.382, "refractive_index": 2.145, "tauc_gap_ev": 5.133, "bulk_modulus_gpa": 119.513, "shear_modulus_gpa": 50.412, "electronic_dielectric_constant": 4.45, "hse06_gap_between_levels_at_gamma_ev": 5.205, "failures": [], "structure_from_the_learned_potential": {"cubic_cell_side_angstrom": 10.954, "positions_angstrom": {"Lu": [[0.61, 0.429, 0.46], [6.924, 4.934, 6.307], [8.178, 7.933, 8.103], [1.754, 4.77, 3.117], [3.701, 9.968, 3.621], [5.705, 3.01, 8.786]], "O": [[5.492, 2.006, 1.862], [9.456, 7.923, 10.142], [7.513, 3.934, 8.086], [4.264, 7.784, 4.373], [8.8, 5.995, 1.454], [1.679, 9.577, 10.702], [3.164, 6.232, 7.637], [10.138, 10.373, 10.287], [5.732, 0.813, 7.527], [3.271, 6.354, 2.046], [10.879, 10.296, 3.897], [5.746, 6.87, 6.828], [5.763, 5.754, 1.639], [10.087, 8.934, 7.536], [1.188, 10.549, 7.875], [3.003, 3.817, 1.472], [3.343, 8.581, 6.86], [0.87, 7.018, 9.519], [0.952, 8.507, 5.402], [9.984, 2.56, 7.676], [1.736, 3.626, 7.267], [2.142, 8.89, 2.772], [7.54, 9.108, 4.029], [4.968, 3.968, 7.064], [2.048, 2.971, 4.371], [7.089, 9.312, 6.797], [0.648, 7.424, 1.293], [0.355, 4.656, 1.281], [2.765, 0.707, 2.653], [6.422, 7.216, 9.339], [4.564, 9.62, 8.759], [10.658, 4.453, 3.816], [0.388, 1.92, 9.823], [0.364, 1.287, 5.935], [8.672, 5.414, 9.885], [7.213, 8.039, 0.944], [8.875, 4.244, 5.504], [3.278, 5.268, 4.826], [9.093, 3.047, 0.393], [2.744, 4.419, 9.901], [4.099, 9.749, 1.335], [9.899, 1.792, 3.802], [3.066, 1.563, 7.346], [7.305, 2.266, 5.71], [6.665, 10.825, 0.427], [8.959, 0.096, 5.681], [7.788, 3.022, 2.582], [0.715, 6.1, 6.674], [4.607, 1.831, 4.98], [8.882, 0.488, 1.5], [0.521, 2.116, 1.883], [9.41, 9.006, 2.147], [5.679, 4.343, 4.405], [9.594, 7.205, 3.997], [2.448, 1.465, 0.074], [4.929, 1.404, 10.128], [5.723, 4.567, 10.331], [0.071, 4.493, 9.682], [2.411, 10.788, 5.199], [7.49, 1.922, 9.725], [5.101, 10.117, 5.364], [3.765, 7.076, 10.402], [7.729, 9.751, 9.296], [8.549, 6.522, 6.538], [1.158, 6.552, 4.08], [7.001, 0.603, 3.803], [6.684, 6.67, 4.114]], "Zr": [[9.354, 2.322, 5.742], [1.439, 3.316, 0.116], [7.397, 1.8, 0.842], [9.03, 3.414, 9.302], [1.534, 5.333, 8.404], [1.234, 1.272, 3.879], [6.074, 10.825, 9.335], [9.803, 3.374, 2.359], [8.861, 10.694, 3.437], [7.08, 6.134, 10.918], [4.078, 0.816, 0.949], [10.12, 5.848, 5.356], [3.683, 10.644, 6.851], [6.855, 0.239, 5.889], [4.544, 7.554, 8.439], [0.213, 8.975, 9.271], [3.523, 3.254, 5.939], [0.31, 8.225, 3.219], [0.074, 10.104, 6.138], [8.011, 7.452, 2.737], [4.05, 5.195, 0.416], [2.658, 8.237, 0.892], [6.126, 8.22, 5.379], [8.422, 9.622, 0.245], [6.124, 2.493, 3.783], [1.045, 1.78, 7.875], [10.406, 6.159, 0.012], [4.815, 5.98, 3.488], [2.42, 7.047, 5.75]]}}, "structure_relaxed_by_dft": {"cubic_cell_side_angstrom": 10.935, "positions_angstrom": {"Lu": [[0.708, 0.414, 0.527], [6.89, 4.936, 6.267], [8.201, 7.921, 8.115], [1.754, 4.74, 3.112], [3.712, 9.948, 3.617], [5.705, 2.991, 8.746]], "O": [[5.443, 1.951, 1.88], [9.46, 7.927, 10.134], [7.509, 3.935, 8.06], [4.257, 7.777, 4.375], [8.766, 5.962, 1.443], [1.767, 9.558, 10.66], [3.16, 6.23, 7.615], [10.185, 10.341, 10.36], [5.726, 0.859, 7.515], [3.255, 6.325, 2.035], [10.866, 10.294, 3.868], [5.716, 6.85, 6.825], [5.764, 5.794, 1.65], [10.087, 8.959, 7.553], [1.211, 10.553, 7.866], [3.013, 3.796, 1.47], [3.287, 8.581, 6.862], [0.881, 7.005, 9.506], [0.893, 8.483, 5.392], [9.976, 2.548, 7.659], [1.727, 3.622, 7.244], [2.154, 8.832, 2.791], [7.526, 9.074, 4.042], [4.942, 3.976, 7.043], [2.089, 2.934, 4.342], [7.063, 9.319, 6.833], [0.633, 7.449, 1.269], [0.356, 4.675, 1.284], [2.657, 0.632, 2.55], [6.407, 7.201, 9.325], [4.573, 9.624, 8.731], [10.636, 4.396, 3.843], [0.367, 1.912, 9.84], [0.368, 1.305, 5.918], [8.684, 5.439, 9.824], [7.211, 8.031, 0.924], [8.867, 4.263, 5.537], [3.248, 5.27, 4.833], [9.013, 3.094, 0.392], [2.761, 4.408, 9.881], [4.131, 9.682, 1.359], [9.856, 1.78, 3.774], [3.062, 1.577, 7.352], [7.292, 2.281, 5.67], [6.633, 10.798, 0.413], [8.942, 0.102, 5.673], [7.738, 3.017, 2.581], [0.699, 6.098, 6.679], [4.599, 1.767, 4.998], [8.813, 0.522, 1.505], [0.519, 2.155, 1.879], [9.367, 9.008, 2.162], [5.613, 4.312, 4.389], [9.569, 7.153, 3.922], [2.49, 1.491, 0.004], [4.978, 1.415, 10.126], [5.764, 4.496, 10.375], [0.084, 4.477, 9.663], [2.386, 10.772, 5.182], [7.516, 1.873, 9.669], [5.09, 10.073, 5.388], [3.766, 7.039, 10.381], [7.789, 9.773, 9.281], [8.504, 6.592, 6.454], [1.123, 6.536, 4.076], [6.956, 0.572, 3.8], [6.667, 6.623, 4.133]], "Zr": [[9.346, 2.338, 5.72], [1.439, 3.315, 0.107], [7.335, 1.82, 0.811], [9.022, 3.405, 9.279], [1.544, 5.33, 8.389], [1.205, 1.263, 3.852], [6.119, 10.807, 9.288], [9.751, 3.389, 2.341], [8.829, 10.687, 3.432], [7.084, 6.113, 10.895], [4.088, 0.766, 0.91], [10.11, 5.861, 5.334], [3.656, 10.637, 6.853], [6.83, 0.247, 5.882], [4.526, 7.554, 8.431], [0.246, 8.973, 9.283], [3.496, 3.238, 5.933], [0.292, 8.222, 3.198], [0.071, 10.103, 6.13], [7.96, 7.422, 2.728], [4.064, 5.166, 0.415], [2.682, 8.196, 0.909], [6.145, 8.203, 5.401], [8.422, 9.624, 0.265], [6.091, 2.469, 3.782], [1.038, 1.777, 7.884], [10.396, 6.148, 0.003], [4.79, 5.974, 3.495], [2.401, 7.048, 5.735]]}}, "run_times": ["melt and quench on the learned potential PET-MAD-S 1.6 (with VASP's single points, to correct its pressure), 6 runs (99 to 102 atoms): 8,993 to 13,528 s each on 4 vCPUs (AMD EPYC).", "r²SCAN+rVV10 relaxation in VASP, 6 runs (99 to 102 atoms): 763 to 3,246 s each on 16 vCPUs (AMD EPYC, Intel Xeon).", "r²SCAN response to a field in VASP, 4 runs (99 to 102 atoms): 1,549 to 2,970 s each on 16 vCPUs (AMD EPYC, Intel Xeon).", "r²SCAN+rVV10 force constants in VASP, 4 runs (99 to 102 atoms): 691 to 1,142 s each on 16 vCPUs (AMD EPYC, Intel Xeon).", "r²SCAN+rVV10 elastic constants in VASP, 5 runs (99 to 102 atoms): 1,041 to 1,649 s each on 16 vCPUs (AMD EPYC, Intel Xeon).", "HSE06 levels in VASP, 4 runs (99 to 102 atoms): 470 to 1,086 s each on 16 vCPUs (AMD EPYC, Intel Xeon).", "r²SCAN optical spectrum in VASP, 4 runs (99 to 102 atoms): 911 to 1,346 s each on 16 vCPUs (AMD EPYC, Intel Xeon).", "r²SCAN+rVV10 elastic constants in VASP, with no result: 1,177 s on 16 vCPUs (Intel Xeon)."]}